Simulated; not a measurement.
{"formula": "K2RhPu3O12", "space_group": "P1", "property": "magnetic ground state among collinear orders", "method": {"name": "r²SCAN+U (U = 1 eV on Pu)", "program": "dft", "known_error": "Our tests don't give its error for the magnetic order of a compound of Np or Pu, and it can choose the wrong order, or give one to a crystal that really has none."}, "notes": ["The moments are spins alone, and a site's is that within a sphere whose radius is about 0.4 of its atom's shortest bond.", "A label such as Pu2 counts that element's sites, in the structure's order.", "The values with spin–orbit coupling rest on a further run, with no atom moved and the spins started along c. All the others leave it out. A small change in an actinide's spin doesn't show that the coupling matters little.", "The moments on plutonium are the spins alone, without the orbital moment, which opposes the spin and is usually as large or larger. The real moments on plutonium, and their order, may be quite different, or they may vanish.", "With spin–orbit coupling a gap in r²SCAN+U is usually too narrow, so it needn't be nearer the real one than the gap without.", "With a U, an order of the f orbitals can distort a crystal far more than it really does."], "caution": "Some of these results are doubtful; see the notes after them.", "structure": {"cell": {"a": 7.313, "b": 7.421, "c": 7.52, "alpha": 63.34, "beta": 63.87, "gamma": 64.94}, "sites": [["K", "1a", 0, 0, 0], ["K", "1a", 0.3686, 0.3593, 0.1501], ["Rh", "1a", 0.8246, 0.5467, 0.5682], ["Pu", "1a", 0.3249, 0.5503, 0.568], ["Pu", "1a", 0.8218, 0.0472, 0.568], ["Pu", "1a", 0.8229, 0.5479, 0.0677], ["O", "1a", 0.1147, 0.8968, 0.5086], ["O", "1a", 0.1308, 0.493, 0.9035], ["O", "1a", 0.137, 0.488, 0.5024], ["O", "1a", 0.5124, 0.6043, 0.6396], ["O", "1a", 0.5171, 0.594, 0.2328], ["O", "1a", 0.5304, 0.2016, 0.6255], ["O", "1a", 0.7652, 0.4797, 0.8726], ["O", "1a", 0.7695, 0.8505, 0.5018], ["O", "1a", 0.7769, 0.8566, 0.8971], ["O", "1a", 0.8764, 0.238, 0.2383], ["O", "1a", 0.8825, 0.2429, 0.6308], ["O", "1a", 0.8911, 0.6054, 0.2638]], "relaxed_in": "r²SCAN+U (U = 1 eV on Pu)", "starting_structure": "a calculated one from the Alexandria database"}, "values": {"magnetic_order": "ferromagnetic", "kind_of_order_is_decided_in_this_method": true, "net_moment_μB_per_formula_unit": 5.0, "magnetisation_T": 0.19, "site_moments_μB": {"Rh": -0.18, "Pu2": 1.34, "Pu3": 1.4, "Pu1": 2.65, "O4": -0.17, "O3": -0.16, "O11": -0.13, "O8": -0.14, "O12": -0.11, "O7": -0.11, "O9": -0.12, "O10": -0.11, "O2": -0.11, "O5": -0.11, "O1": -0.11, "O6": -0.11}, "with_spin_orbit": {"sizes_of_spin_moments_μB": {"Rh": 0.15, "Pu": {"from": 1.2, "to": 2.49}, "O": 0.1}, "net_spin_moment_μB_per_formula_unit": 4.79}, "without_it_on_the_same_k_points": {"sizes_of_spin_moments_μB": {"Rh": 0.18, "Pu": {"from": 1.34, "to": 2.65}, "O": 0.12}, "net_spin_moment_μB_per_formula_unit": 5.0}, "list_of_orders_from_another_structure_or_filling": [{"order": "parallel spins", "energy_meV_per_magnetic_atom": 0}, {"order": "spins opposed in none of the Pu–Pu pairs at 3.92 Å, none at 3.94 Å, all at 6.25 Å and all at 6.35 Å", "energy_meV_per_magnetic_atom": 3.3}, {"order": "spins opposed in half of the Pu–Pu pairs at 3.92 Å, 1/4 at 3.94 Å, 1/4 at 6.25 Å and half at 6.35 Å", "energy_meV_per_magnetic_atom": 3.7}, {"order": "spins opposed in all of the Pu–Pu pairs at 3.92 Å, half at 3.94 Å, half at 6.25 Å and all at 6.35 Å", "energy_meV_per_magnetic_atom": 4.5}]}, "ground_state": {"method": "r²SCAN+U", "program": "dft", "energy_above_hull_meV_per_atom": 166}, "notes_on_the_results": {"notes": ["By their coarse meshes of k-points, the list's energies can be several meV off.", "The runs in the list of orders had another structure, spin state or filling of the orbitals than the ground state, so their energies don't measure the coupling of its spins.", "The crystal's relaxation began in space group R-3m with 18 atoms in the primitive cell, and didn't keep that symmetry.", "The pairs that O bridges at over 140° are Pu–O–Rh at 3.71 Å (141°) and 3.76 Å (141°), all opposed.", "This is the lowest state found from 19 collinear starts. The list's distances and energies, per Pu, are from rougher runs with fewer k-points, on one structure from earlier in the search, far from the final one. With the two compared states relaxed and with the full k-points, the best other state (spins opposed in half of the pairs at 3.92 Å, 1/4 at 3.94 Å, 1/4 at 6.25 Å and half at 6.35 Å) lies 2.6 meV per Pu higher. The list leaves out further states, from +6.8 up.", "Parallel spins gain 48 meV per Pu by a distortion that changes the crystal's symmetry, to which an opposed order led, and the comparison allows for that. Much of that gain may come from another filling of the f orbitals, and not from the atoms' moves.", "The electrons with a U may settle in several states, and this is the lowest that a search found in this cell. The orbitals with a U have less symmetry than the starting structure, and the atoms were free to follow."]}}